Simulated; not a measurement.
{"formula": "Y5Rh2Sn", "space_group": "I4/mcm", "property": "plasma frequency and Fermi velocity", "method": {"name": "r²SCAN", "program": "The DFT code and BoltzTraP2 26.3.1", "known_error": "In our tests on 28 metals, its plasma frequencies missed the measured ones by 13% in the median and were mostly too high, most of all in the magnets Fe and FeSn, at 1.7 and 2.6 times the measured."}, "notes": ["BoltzTraP2 interpolated the bands from 851 irreducible k-points. The sums over the Fermi surface are at 300 K, without spin–orbit coupling. The plasma frequency is Drude's, unscreened. All electrons are taken to have one mean free path λ, which isn't calculated. Correlations that make electrons heavier are left out."], "values": {"plasma_frequency_eV": 2.29, "rms_fermi_velocity_1e5_m_per_s": 2.35, "resistivity_times_mean_free_path_1e-16_ohm_m2": 24.0, "lowest_plasma_frequency_eV": 2.22, "highest_plasma_frequency_eV": 2.43, "resistivity_times_mean_free_path_along_best_axis_1e-16_ohm_m2": 21.2, "resistivity_times_mean_free_path_along_worst_axis_1e-16_ohm_m2": 25.7}, "structure": {"cell": {"a": 7.771, "c": 13.45}, "sites": [["Y", "4c", 0, 0, 0], ["Y", "16l", 0.1583, 0.6583, 0.136], ["Rh", "8h", 0.3614, 0.8614, 0], ["Sn", "4a", 0, 0, 0.25]], "relaxed_in": "r²SCAN", "starting_structure": "a calculated one from the Alexandria database"}, "ground_state": {"method": "r²SCAN", "program": "dft", "energy_above_hull_meV_per_atom": 33, "magnetic_order": "none"}, "notes_on_the_results": {"notes": ["The plasma frequency is 2.22 eV in the ab plane and 2.43 along c, with a root mean square of 2.29. On their own k-mesh, these sums have 0.93 states per eV and atom at the Fermi level.", "The resistivity times λ is 25.7 × 10⁻¹⁶ Ω m² in the ab plane and 21.2 along c, with a harmonic mean of 24.0."]}, "run_times": {"this_property": ["r²SCAN single point with band energies, 9 runs (16 atoms, 5×5×5 k-mesh): from 12 s (bands at 27 k-points) to 53 s (bands at 851 k-points) on 16 vCPUs (AMD EPYC), summing to 4.8 min.", "BoltzTraP2, band interpolation and Boltzmann transport, 5 runs (16 atoms): from 2 s (10 bands, 66 irreducible k-points) to 7 s (10 bands, 851 irreducible k-points) on 4 vCPUs, summing to 18 s.", "Together these used 79 vCPU-minutes."]}}